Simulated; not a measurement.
{"formula": "Cs2RbIF6", "space_group": "P-1", "property": "orbital make-up of the electronic states", "method": {"name": "r²SCAN, with Löwdin's projections of the states", "program": "our DFT code", "known_error": "In our tests on 61 crystals, our DFT code and VASP agreed within 0.05 eV on a centre and 1 point on a share nine times in ten, but another choice of orbitals often changes a share by 10 to 60% of itself, and typically moves a centre by 0.1 eV, or by 0.3 for an early metal's d and 0.7 for a metal's p."}, "notes": ["Our DFT code projects the states on free atoms' orbitals, made orthogonal by Löwdin's method, and our own script averages over energy, so counts and shares are approximate.", "A shell's centre is the mean energy of the middle 80% of its filled states, over all its element's atoms, and its marks are the means around their 10% and 90% points. Its count includes its share of the bonds, so a formally empty shell has one too.", "What a shell has below the lowest energy that is counted, as in the 2s bands of N, O and F, is left out, so its count can be short.", "Energies are from the valence-band top, and states are counted down to −12 eV, or −17 for Cs 5p and Rb 4p. A shell may have gaps between its marks, so its centre is a mean and needn't be a level. Weight in a distant band can pull a mark far out, and the centre too.", "The shares of the highest filled and the lowest empty state are means over any states that are degenerate with them. Those within 0.3 eV can differ, since a flatter band nearby can outweigh that state.", "The rest of the states lies in shells that aren't named, such as most elements' outer s, or in no orbital, as between the atoms. Most metals' empty p shells aren't projected on, so their neighbours' counts and shares take in part of that weight.", "The empty d shell of Cs isn't projected on, so the other atoms' shares take in part of that weight.", "These states are calculated without spin–orbit coupling, which would split Cs 5p, I 5p and Rb 4p.", "The remaining notes are on the crystal's structure and ground state.", "The gap of a halide in r²SCAN is typically 25 to 35% too narrow, by our tests.", "With spin–orbit coupling a gap in r²SCAN is usually too narrow, so it needn't be nearer the real one than the gap without."], "values": {"filled_shells": {"Cs 5p": {"electrons_per_atom": 5.9, "centre_eV": -5.59, "lower_mark_eV": -6.1, "upper_mark_eV": -4.7}, "Rb 4p": {"electrons_per_atom": 6.0, "centre_eV": -8.45, "lower_mark_eV": -8.6, "upper_mark_eV": -8.2}, "I 5p": {"electrons_per_atom": 3.0, "centre_eV": -3.69, "lower_mark_eV": -6.8, "upper_mark_eV": -0.5}, "F 2p": {"electrons_per_atom": 5.6, "centre_eV": -2.62, "lower_mark_eV": -5.6, "upper_mark_eV": -0.2}}, "shares_within_0.3_eV_of_the_valence_band_top_percent": {"F 2p": 93, "I 5p": 2, "the rest": 5}, "shares_within_0.3_eV_of_the_conduction_band_bottom_percent": {"I 5p": 61, "F 2p": 27, "the rest": 12}, "shares_of_the_highest_filled_state_percent": {"F 2p": 93, "the rest": 7}, "shares_of_the_lowest_empty_state_percent": {"I 5p": 58, "F 2p": 26, "the rest": 16}}, "structure": {"cell": {"a": 5.584, "b": 5.847, "c": 7.606, "alpha": 105.58, "beta": 102.52, "gamma": 94.12}, "sites": [["Cs", "2i", 0.2506, 0.7423, 0.4929], ["Rb", "1a", 0, 0, 0], ["I", "1e", 0.5, 0.5, 0], ["F", "2i", 0.1569, 0.5348, 0.862], ["F", "2i", 0.206, 0.1922, 0.3784], ["F", "2i", 0.4411, 0.144, 0.8644]], "relaxed_in": "r²SCAN", "starting_structure": "a calculated one from the Alexandria database"}, "ground_state": {"method": "r²SCAN", "program": "our DFT code", "energy_above_hull_meV_per_atom": 44, "magnetic_order": "none"}, "notes_on_the_results": {"notes": ["The highest energy at which Cs 5p holds most of the states is −4.98 eV, with no empty range between that and the next filled states. The highest energy at which Rb 4p holds most of the states is −8.18 eV, and the next band begins 1.20 eV above that."]}, "run_times": {"this_property": ["Our DFT code, r²SCAN single point with density of states (10 atoms, 100 k-points, 880-point k-mesh for the density of states): 42 s on 16 vCPUs (Intel Xeon)."]}}